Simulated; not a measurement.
{"material": "amorphous Hf₀.₅Si₀.₅O₁.₇₁N₀.₁₉ on GaN", "family": "amorphous insulators on GaN and silicon carbide", "design": {"channel": "GaN", "host": "Hf", "guest": "Si", "share": 0.5, "nitrogen": 0.1}, "what": "one cell of amorphous Hf₀.₅Si₀.₅O₁.₇₁N₀.₁₉", "formula": "Hf19N8O64Si19", "method": "Quenched from the melt with the learned potential PET-MAD, which also gave the vibrations, and relaxed with its cell in r²SCAN (our DFT code). The gap with vibrations is from one snapshot, so its difference from the gap at rest is noisy. A gap is at Γ. It passes over one filled level for every 20 anions, and up to as many empty ones that are spread over fewer than ten atoms. The optical permittivity is from r²SCAN in VASP.", "check_against_measurements": {"summary": "Barriers for holes were compared with 18 photoemission values from three groups, mostly of simple oxides on GaN. A change of insulator within one group's values was 0.63 eV off, against 1.03 eV for predicting no change, but among the metal oxides alone it was hardly better than predicting no change. Barriers for electrons failed the same check (1.6 eV off, no better than no change), and oxynitrides, the interface's own dipole and the other properties are unchecked.", "properties": {"barrier for holes": {"bar": "missed, with an error in a change of 0.63 eV, where 0.5 was allowed and predicting no change gives 1.03", "least_change_taken_as_resolved": "0.65 eV"}}, "failed": {"barrier for electrons": "an error in a change of 1.63 eV, against a bar of 0.50 and 1.60 for predicting no change"}}, "known_limit": "Against 12 measured cases on GaN and SiC, ten of this method's conduction edges were within about 0.8 eV, as often high as low. MgO's was about 3 eV too low, and that of an oxide of Al and Ti 1.5 eV too high. So a change in the barrier for electrons between insulators was no better than predicting none.", "caveats": ["By our own rule, a cell is partly crystallised if its cations' strongest Bragg peak is over half a perfect crystal's. Glassy ones have 0.15 to 0.4 of it, and some lie between.", "The hybrid's gaps of these glasses can miss those of real films by about 2 eV either way. Silica's is 9.9 eV against a measured 8.9 (Afanas'ev and Stesmans, 2000), and MgO's barriers on GaN are 2.3 eV for holes and 0.1 for electrons, against a measured 1.2 and 2.8 (Supardan and colleagues, 2019)."], "quench_ps": 13.8, "partly_crystallised": false, "density_g_cm3": 5.25, "optical_permittivity_zz": 3.096, "gap_ev": {"r2scan": 4.144, "hse06": 5.111, "dielectric_dependent_pbe0": 6.53, "dielectric_dependent_pbe0_with_vibrations": 6.357}, "cations": {"Hf": {"anions_around": 5.684, "median_bond_angstrom": 2.099}, "Si": {"anions_around": 3.947, "median_bond_angstrom": 1.627}}, "largest_force_left_ev_angstrom": 0.026, "structure_from_learned_potential": {"lattice_angstrom": [[11.756, 0.0, 0.0], [0.0, 11.756, 0.0], [0.0, 0.0, 11.756]], "sites_fractional": [["O", 0.445, 0.9605, 0.0735], ["Hf", 0.1315, 0.9957, 0.0588], ["O", 0.5779, 0.2712, 0.0869], ["N", 0.8943, 0.3609, 0.1302], ["Hf", 0.9787, 0.999, 0.3379], ["O", 0.97, 0.9879, 0.1472], ["Hf", 0.0363, 0.3316, 0.2455], ["O", 0.451, 0.2361, 0.8829], ["O", 0.7002, 0.6284, 0.9032], ["Si", 0.3448, 0.7848, 0.4884], ["O", 0.2179, 0.5189, 0.5648], ["Si", 0.2669, 0.7236, 0.8952], ["O", 0.5666, 0.6999, 0.7445], ["Si", 0.6338, 0.7406, 0.8566], ["O", 0.037, 0.505, 0.7546], ["O", 0.2715, 0.6375, 0.0049], ["O", 0.9154, 0.4588, 0.5112], ["Si", 0.832, 0.7469, 0.137], ["Hf", 0.5767, 0.3359, 0.9295], ["O", 0.179, 0.6741, 0.2353], ["O", 0.3747, 0.0801, 0.4211], ["Hf", 0.2584, 0.9725, 0.3708], ["Hf", 0.5603, 0.7944, 0.2696], ["O", 0.6393, 0.4407, 0.5247], ["Si", 0.7703, 0.549, 0.9872], ["O", 0.2383, 0.0377, 0.2082], ["N", 0.004, 0.3237, 0.907], ["O", 0.4924, 0.4765, 0.8402], ["Hf", 0.4465, 0.3653, 0.2102], ["Si", 0.9648, 0.4075, 0.0196], ["O", 0.6657, 0.1832, 0.261], ["O", 0.7267, 0.8352, 0.8235], ["O", 0.0458, 0.2975, 0.4196], ["O", 0.5781, 0.9703, 0.2792], ["O", 0.5834, 0.6763, 0.3841], ["Si", 0.0772, 0.8785, 0.8108], ["O", 0.9458, 0.8443, 0.8252], ["Si", 0.5506, 0.3547, 0.5826], ["O", 0.5997, 0.4335, 0.2502], ["Si", 0.8348, 0.8796, 0.8959], ["O", 0.9995, 0.9112, 0.4869], ["Si", 0.2758, 0.1648, 0.1614], ["Si", 0.1253, 0.208, 0.4893], ["N", 0.3564, 0.4714, 0.3189], ["O", 0.7991, 0.1974, 0.4961], ["O", 0.0509, 0.2039, 0.6046], ["N", 0.4012, 0.4591, 0.081], ["Si", 0.0926, 0.7761, 0.2028], ["Si", 0.9536, 0.4099, 0.8075], ["O", 0.2493, 0.2668, 0.4963], ["O", 0.4405, 0.4441, 0.6043], ["O", 0.4946, 0.9867, 0.8493], ["O", 0.9545, 0.7522, 0.2026], ["Hf", 0.3419, 0.4905, 0.9244], ["O", 0.1436, 0.7538, 0.8348], ["O", 0.1332, 0.0841, 0.422], ["O", 0.0906, 0.4348, 0.0732], ["O", 0.4002, 0.8396, 0.3774], ["O", 0.4084, 0.1868, 0.1991], ["O", 0.5835, 0.0713, 0.5075], ["N", 0.9501, 0.1692, 0.2664], ["O", 0.485, 0.2726, 0.4864], ["O", 0.8888, 0.4978, 0.9243], ["Hf", 0.7118, 0.0941, 0.3985], ["O", 0.6977, 0.4362, 0.0183], ["O", 0.6773, 0.1938, 0.8816], ["Hf", 0.1554, 0.2829, 0.9953], ["Si", 0.4589, 0.9001, 0.9507], ["Hf", 0.3219, 0.5967, 0.1845], ["N", 0.2278, 0.8564, 0.5069], ["O", 0.133, 0.828, 0.0812], ["O", 0.8149, 0.1621, 0.0684], ["O", 0.8129, 0.6067, 0.3794], ["O", 0.7953, 0.4034, 0.331], ["O", 0.398, 0.6895, 0.5638], ["Hf", 0.7331, 0.3284, 0.183], ["Si", 0.4605, 0.1319, 0.5134], ["Hf", 0.5181, 0.1357, 0.7747], ["Si", 0.896, 0.4966, 0.381], ["O", 0.3374, 0.8386, 0.9137], ["O", 0.817, 0.6128, 0.0975], ["O", 0.1186, 0.9741, 0.8962], ["O", 0.6497, 0.03, 0.033], ["N", 0.1967, 0.2791, 0.1825], ["O", 0.105, 0.9204, 0.685], ["O", 0.0396, 0.1496, 0.0432], ["O", 0.7152, 0.7774, 0.2014], ["O", 0.8274, 0.0179, 0.898], ["Hf", 0.5473, 0.0774, 0.1558], ["Hf", 0.1471, 0.6051, 0.6867], ["Hf", 0.4504, 0.5929, 0.7001], ["Si", 0.9353, 0.1253, 0.1324], ["O", 0.008, 0.4901, 0.3056], ["O", 0.8169, 0.9746, 0.3599], ["O", 0.2465, 0.3669, 0.8831], ["O", 0.1119, 0.8823, 0.2941], ["N", 0.307, 0.6239, 0.7907], ["O", 0.4425, 0.7072, 0.1864], ["Hf", 0.6634, 0.5301, 0.3823], ["Hf", 0.9133, 0.2989, 0.5607], ["O", 0.2563, 0.1334, 0.0248], ["O", 0.5483, 0.7918, 0.9517], ["Hf", 0.3159, 0.4176, 0.4785], ["O", 0.8384, 0.8217, 0.0198], ["Si", 0.7425, 0.102, 0.9655], ["Si", 0.0922, 0.8524, 0.5648], ["O", 0.0686, 0.7203, 0.6002], ["O", 0.4164, 0.1215, 0.6429], ["O", 0.5868, 0.2853, 0.6932], ["O", 0.8697, 0.3547, 0.7178]]}, "structure_after_r2scan": {"lattice_angstrom": [[11.654, 0.065, -0.427], [0.065, 11.675, -0.075], [-0.427, -0.075, 11.781]], "sites_fractional": [["O", 0.4361, 0.9486, 0.08], ["Hf", 0.1244, 0.0001, 0.0616], ["O", 0.6036, 0.2835, 0.1072], ["N", 0.8732, 0.3825, 0.1307], ["Hf", 0.9815, 0.9963, 0.3485], ["O", 0.9702, 0.9926, 0.1607], ["Hf", 0.0359, 0.348, 0.2406], ["O", 0.427, 0.2556, 0.8746], ["O", 0.7032, 0.6525, 0.8633], ["Si", 0.3466, 0.7817, 0.483], ["O", 0.2584, 0.5005, 0.5761], ["Si", 0.2446, 0.7149, 0.8913], ["O", 0.5222, 0.7133, 0.7378], ["Si", 0.6118, 0.7568, 0.8382], ["O", 0.0399, 0.4994, 0.7688], ["O", 0.2657, 0.6262, 0.0021], ["O", 0.9998, 0.4861, 0.5353], ["Si", 0.8291, 0.7503, 0.1196], ["Hf", 0.5528, 0.3493, 0.9546], ["O", 0.1889, 0.6727, 0.2317], ["O", 0.3874, 0.0822, 0.4099], ["Hf", 0.2648, 0.9737, 0.3708], ["Hf", 0.5733, 0.7789, 0.2705], ["O", 0.6786, 0.4166, 0.5351], ["Si", 0.7586, 0.5639, 0.9527], ["O", 0.2413, 0.0448, 0.2114], ["N", 0.9743, 0.3179, 0.9082], ["O", 0.4649, 0.4792, 0.8283], ["Hf", 0.4793, 0.3636, 0.2107], ["Si", 0.94, 0.4108, 0.0148], ["O", 0.6558, 0.1646, 0.2812], ["O", 0.696, 0.86, 0.8079], ["O", 0.0583, 0.3044, 0.4104], ["O", 0.5808, 0.953, 0.2935], ["O", 0.6086, 0.6661, 0.3884], ["Si", 0.0584, 0.8767, 0.8156], ["O", 0.92, 0.86, 0.8063], ["Si", 0.5752, 0.3497, 0.5885], ["O", 0.6404, 0.4221, 0.2775], ["Si", 0.8147, 0.8911, 0.8826], ["O", 0.0119, 0.9146, 0.4937], ["Si", 0.2749, 0.1722, 0.1634], ["Si", 0.1384, 0.2146, 0.4845], ["N", 0.3752, 0.4647, 0.3081], ["O", 0.8167, 0.1792, 0.4914], ["O", 0.0633, 0.215, 0.595], ["N", 0.4215, 0.4421, 0.0666], ["Si", 0.0961, 0.775, 0.2018], ["Si", 0.9459, 0.4095, 0.8019], ["O", 0.2656, 0.2663, 0.4913], ["O", 0.4763, 0.4523, 0.5922], ["O", 0.4664, 0.9963, 0.861], ["O", 0.9571, 0.7482, 0.1876], ["Hf", 0.3239, 0.4824, 0.9138], ["O", 0.1126, 0.7551, 0.8621], ["O", 0.1375, 0.0882, 0.419], ["O", 0.0708, 0.4352, 0.0727], ["O", 0.3941, 0.8345, 0.3712], ["O", 0.4137, 0.193, 0.1924], ["O", 0.5901, 0.0644, 0.5228], ["N", 0.9256, 0.1896, 0.2655], ["O", 0.4968, 0.2721, 0.4861], ["O", 0.8796, 0.5037, 0.9091], ["Hf", 0.7103, 0.0699, 0.4119], ["O", 0.6777, 0.4581, 0.9625], ["O", 0.645, 0.1925, 0.9], ["Hf", 0.1351, 0.2829, 0.9949], ["Si", 0.4425, 0.897, 0.9511], ["Hf", 0.3256, 0.5881, 0.1778], ["N", 0.2428, 0.868, 0.5171], ["O", 0.136, 0.8349, 0.0885], ["O", 0.8031, 0.1655, 0.0769], ["O", 0.8451, 0.6099, 0.4065], ["O", 0.8524, 0.3973, 0.3847], ["O", 0.3969, 0.6716, 0.5387], ["Hf", 0.7641, 0.2967, 0.2204], ["Si", 0.4681, 0.1313, 0.5157], ["Hf", 0.4992, 0.1442, 0.7847], ["Si", 0.9439, 0.5126, 0.4065], ["O", 0.3232, 0.828, 0.9122], ["O", 0.8054, 0.6207, 0.0708], ["O", 0.0904, 0.9809, 0.901], ["O", 0.6434, 0.0257, 0.0515], ["N", 0.1891, 0.2836, 0.1832], ["O", 0.1107, 0.9068, 0.6979], ["O", 0.0252, 0.1527, 0.052], ["O", 0.7198, 0.7762, 0.1936], ["O", 0.8073, 0.0286, 0.9035], ["Hf", 0.5408, 0.0606, 0.1701], ["Hf", 0.1244, 0.5669, 0.6491], ["Hf", 0.4176, 0.5872, 0.6943], ["Si", 0.9279, 0.1259, 0.1385], ["O", 0.0335, 0.507, 0.3112], ["O", 0.8222, 0.9613, 0.3582], ["O", 0.218, 0.3615, 0.8832], ["O", 0.1127, 0.8777, 0.301], ["N", 0.2732, 0.6185, 0.7831], ["O", 0.4511, 0.6919, 0.1851], ["Hf", 0.6983, 0.5243, 0.4063], ["Hf", 0.9212, 0.3036, 0.5401], ["O", 0.2445, 0.1366, 0.0269], ["O", 0.5438, 0.7971, 0.9476], ["Hf", 0.3472, 0.4086, 0.4688], ["O", 0.8296, 0.8306, 0.0065], ["Si", 0.7213, 0.1027, 0.9769], ["Si", 0.1103, 0.8514, 0.5715], ["O", 0.0888, 0.7148, 0.5849], ["O", 0.412, 0.1228, 0.6351], ["O", 0.5908, 0.2734, 0.698], ["O", 0.8747, 0.3611, 0.6913]]}, "run_times": ["r²SCAN and HSE06 on the channel's crystal in our DFT code (4 atoms): 11 s on 16 vCPUs (Intel Xeon).", "melt, quench and vibrations of the glass with PET-MAD, 6 runs (110 atoms): 925 to 1,493 s each on 4 vCPUs (Intel Xeon).", "r²SCAN relaxation of the glass in our DFT code, 6 runs (110 atoms): 160 to 501 s each on 16 vCPUs (AMD EPYC).", "levels of the glass in our DFT code, once with HSE06 and twice with dielectric-dependent PBE0, 6 runs (110 atoms): 530 to 707 s each on 16 vCPUs (AMD EPYC, Intel Xeon).", "melt and quench of the insulator on the channel with PET-MAD, 10 runs (287 atoms): 1,069 to 3,709 s each on 16 vCPUs (AMD EPYC, Intel Xeon).", "r²SCAN relaxation of the stack in our DFT code, 10 runs (377 atoms): 346 to 1,302 s each on 16 vCPUs (AMD EPYC, Intel Xeon)."]}